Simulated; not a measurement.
{"formula": "ErPO4", "space_group": "I4_1/amd", "property": "dielectric response", "method": {"name": "r²SCAN perturbation theory, at 0 K", "program": "our DFT code", "known_error": "In our tests against measurements, in r²SCAN, electronic permittivities of main-group and closed-shell compounds were typically 4% too high (65 crystals), and static ones under 20 were 4% off (85, mostly measured at room temperature); in oxides with 4f in the core, three electronic ones were within 7% and four static ones under 30 were 1 to 22% off."}, "notes": ["The indices and the reflectance, at normal incidence, hold well below the gap and above the vibrations, and the polarisability is by Clausius and Mossotti's relation. A single permittivity is a mean over directions, and the single index and the reflectance follow from the mean electronic permittivity. The principal indices are listed lowest first, and the birefringence is their spread.", "Tensors have x along a and y in the plane of a and b, and a Born tensor is that of the atom at its site's listed position, with a row for each direction of the field.", "The listed frequencies are harmonic, at Γ and transverse, with each degenerate set given once. Stability away from Γ wasn't calculated.", "The remaining notes are on the crystal's structure and ground state.", "Er is calculated as trivalent, with its 4f electrons held in the core, so their moment and levels are left out. Its PAW file is pslibrary's, regenerated with an added f projector that was set by agreement with VASP.", "The gap in r²SCAN is usually too narrow, but the 4f levels that are left out, above all Pr's and Tb's, can really lie inside a wide gap, and make the real one narrower still."], "caution": "The crystal's structure or ground state is in some doubt; see the notes after the results.", "values": {"static_permittivity": 8.45, "electronic_permittivity": 3.12, "ionic_permittivity": 5.33, "refractive_index": 1.77, "principal_refractive_indices": [1.734, 1.734, 1.829], "birefringence": 0.095, "reflectance_below_the_gap": 0.077, "electronic_polarisability_Å3_per_formula_unit": 6.89, "static_permittivity_tensor": [[8.05, 0, 0], [0, 8.05, 0], [0, 0, 9.24]], "electronic_permittivity_tensor": [[3.01, 0, 0], [0, 3.01, 0], [0, 0, 3.35]], "born_charges_e": [{"site": "Er", "mean": 3.91, "tensor": [[3.8, 0, 0], [0, 3.8, 0], [0, 0, 4.14]]}, {"site": "P", "mean": 3.72, "tensor": [[3.4, 0, 0], [0, 3.4, 0], [0, 0, 4.37]]}, {"site": "O", "mean": -1.91, "tensor": [[-1.05, 0, 0], [0, -2.55, -0.54], [0, -0.48, -2.13]]}], "infrared_active_frequencies_cm-1": [203, 267, 341, 513, 631, 992, 1064], "permittivity_that_each_adds": [2.53, 1.58, 0.15, 0.16, 0.14, 0.52, 0.25], "other_optical_frequencies_cm-1": [119, 134, 142, 187, 239, 301, 312, 327, 418, 485, 559, 575, 656, 988, 1003, 1024, 1065], "highest_polar_longitudinal_frequency_cm-1": 1191}, "measured": ["Measured: highest zone-centre phonon 1058 cm⁻¹ (295 K, micro-Raman).", "Measured: highest zone-centre phonon 1060 cm⁻¹ (single crystal, 295 K, polarised Raman scattering).", "Measured: refractive index 1.676 (at 589 nm, in the basal plane).", "Measured: refractive index 1.852 (at 589 nm, along c)."], "structure": {"origin_choice": 2, "cell": {"a": 6.835, "c": 5.971}, "sites": [["Er", "4a", 0, 0.75, 0.125], ["P", "4b", 0, 0.25, 0.375], ["O", "16h", 0, 0.0741, 0.2138]], "relaxed_in": "r²SCAN", "starting_structure": "a measured one from the Crystallography Open Database"}, "ground_state": {"method": "r²SCAN", "program": "our DFT code", "energy_above_hull_meV_per_atom": 0, "magnetic_order_without_4f_moments": "none"}, "notes_on_the_results": {"notes": ["Of the 5.33 that the ions add to the mean permittivity, 2.53 comes from the vibration at 203 cm⁻¹ (kinetic energy 49% O, 35% Er and 17% P), 1.58 from that at 267 cm⁻¹ (55% O, 35% Er and 10% P) and 0.52 from that at 992 cm⁻¹ (59% O and 41% P). The polar vibrations' mean frequency, weighted by what each adds and taken over inverse squares, is 248 cm⁻¹.", "The lowest optical vibration's kinetic energy is 100% O, and the highest one's 61% O and 39% P.", "The structure's symmetry forbids piezoelectricity.", "The remaining notes are on the crystal's structure and ground state.", "Learned potentials relaxed some other structures of this formula and put them higher, and DFT didn't calculate them, so one may still be lower."]}, "run_times": {"this_property": ["Our DFT code, r²SCAN DFPT Γ-point phonons, permittivity and Born charges with their ground state (12 atoms, 4×4×4 k-mesh): 47 s on 16 vCPUs (AMD EPYC)."]}}